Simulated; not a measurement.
{"formula": "AgC3N2H6S", "space_group": "P-1", "property": "electric field gradients and quadrupole couplings", "method": {"name": "r²SCAN+rVV10", "program": "dft", "known_error": "In our tests on 74 crystals, 83 quadrupole couplings of various elements lay typically 10% from the measured ones, and within 25% four times in five, though small ones can be far off."}, "notes": ["The gradients are for atoms at rest. Vzz is the tensor's principal value of largest size. A coupling is the size of eQVzz/h, for the isotope's tabulated quadrupole moment Q (Stone, IAEA, INDC(NDS)-0833, 2021). A site's number counts its element's sites in the structure's order.", "Our tests had no ²H, and no ¹⁴N in a molecule. Where water or a CH₃, NH₃ or NH₄ group turns, a measured coupling is an average, and can be far smaller.", "The remaining notes are on the crystal's structure and ground state.", "r²SCAN+rVV10 puts Cu's and Ag's filled d levels too high, so such a compound's gap is typically 0.6 to 1.1 eV too narrow, and can close."], "values": {"sites": {"Ag": {"Vzz_1e21_V_per_m2": -9.65, "asymmetry": 0.8}, "C1": {"Vzz_1e21_V_per_m2": -3.02, "asymmetry": 0.07}, "C2": {"Vzz_1e21_V_per_m2": -0.39, "asymmetry": 0.62}, "C3": {"Vzz_1e21_V_per_m2": 2.84, "asymmetry": 0.31}, "N1": {"Vzz_1e21_V_per_m2": -6.38, "asymmetry": 0.32, "Vzz_axis": "at 66° to the line to its nearest atom, an H", "isotope": "14N", "quadrupole_coupling_size_MHz": 3.15, "highest_NQR_line_MHz": 2.62}, "N2": {"Vzz_1e21_V_per_m2": -3.9, "asymmetry": 0.11, "Vzz_axis": "towards a neighbouring C", "isotope": "14N", "quadrupole_coupling_size_MHz": 1.93, "highest_NQR_line_MHz": 1.5}, "H1": {"Vzz_1e21_V_per_m2": 3.43, "asymmetry": 0.1, "isotope": "2H", "quadrupole_coupling_size_MHz": 0.237, "highest_NQR_line_MHz": 0.184}, "H2": {"Vzz_1e21_V_per_m2": 3.46, "asymmetry": 0.1, "isotope": "2H", "quadrupole_coupling_size_MHz": 0.239, "highest_NQR_line_MHz": 0.185}, "H3": {"Vzz_1e21_V_per_m2": 2.69, "asymmetry": 0.04, "isotope": "2H", "quadrupole_coupling_size_MHz": 0.186, "highest_NQR_line_MHz": 0.141}, "H4": {"Vzz_1e21_V_per_m2": 2.66, "asymmetry": 0.06, "isotope": "2H", "quadrupole_coupling_size_MHz": 0.184, "highest_NQR_line_MHz": 0.141}, "H5": {"Vzz_1e21_V_per_m2": 2.66, "asymmetry": 0.03, "isotope": "2H", "quadrupole_coupling_size_MHz": 0.184, "highest_NQR_line_MHz": 0.139}, "H6": {"Vzz_1e21_V_per_m2": 2.72, "asymmetry": 0.06, "isotope": "2H", "quadrupole_coupling_size_MHz": 0.188, "highest_NQR_line_MHz": 0.143}, "S": {"Vzz_1e21_V_per_m2": 20.4, "asymmetry": 0.23, "isotope": "33S", "quadrupole_coupling_size_MHz": 34.2, "highest_NQR_line_MHz": 17.3}}}, "structure": {"cell": {"a": 5.909, "b": 6.994, "c": 7.371, "alpha": 73.72, "beta": 70.31, "gamma": 81.85}, "sites": [["Ag", "2i", 0.0287, 0.1491, 0.1051], ["C", "2i", 0.3915, 0.7541, 0.1337], ["C", "2i", 0.4621, 0.0629, 0.4116], ["C", "2i", 0.4997, 0.7169, 0.6337], ["N", "2i", 0.2424, 0.6766, 0.6912], ["N", "2i", 0.3988, 0.2592, 0.9345], ["H", "2i", 0.1904, 0.7002, 0.5679], ["H", "2i", 0.2215, 0.5295, 0.7613], ["H", "2i", 0.2708, 0.0466, 0.4383], ["H", "2i", 0.3956, 0.3421, 0.4953], ["H", "2i", 0.4381, 0.9907, 0.7216], ["H", "2i", 0.4358, 0.3632, 0.242], ["S", "2i", 0.0977, 0.7668, 0.2354]], "relaxed_in": "r²SCAN+rVV10", "starting_structure": "a measured one from the Crystallography Open Database"}, "ground_state": {"method": "r²SCAN+rVV10", "program": "dft", "energy_above_hull_meV_per_atom": 168, "magnetic_order": "none"}, "notes_on_the_results": {"notes": ["By Löwdin's projections, N1's p orbital along the axis of Vzz holds 1.69 electrons, and the two across it 1.27 each on average; N2's p orbital along the axis of Vzz holds 1.46 electrons, and the two across it 1.23 each on average. These counts move charge from anions to cations, so they compare only between sites with like neighbours, and to about 0.03 electron. In our tests such counts followed large changes of a gradient, but not always those of about 10%.", "The remaining notes are on the crystal's structure and ground state.", "Its volume ends 6% smaller than in the measured structure from which it began. The calculation leaves out thermal and zero-point expansion."]}, "run_times": {"this_property": ["r²SCAN+rVV10 single point with electric field gradients (26 atoms, 175 k-points): 15 s on 16 vCPUs (AMD EPYC).", "r²SCAN+rVV10 single point (26 atoms, 175 k-points): 21 s on 16 vCPUs (AMD EPYC).", "Together these used 9.6 vCPU-minutes."]}}